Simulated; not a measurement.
{"formula": "InSbCl6", "space_group": "P3", "property": "relaxed structure and formation energy", "method": {"name": "r²SCAN+rVV10", "program": "dft", "known_error": "On layered crystals in our tests, it missed measured formation enthalpies by 0.08 eV per atom and volumes by 1.9% on average. Its competing phases and elements may have used any of our builds. Put on one zero, their energies agreed within 0.13 meV per atom in nine of ten, but about one magnetic run in fifty ended in another state."}, "notes": ["DFT took every step of the relaxation. No distortion of lower symmetry was looked for, except any that an order of spins or orbitals brings, so the crystal may be unstable against one.", "The values with spin–orbit coupling rest on a further run, with no atom moved. All the others leave it out.", "The hull is built from a list of measured and predicted phases of these elements, in the same method. Most of those were relaxed by a learned potential and then loosely by DFT, which in a few left the potential's cell as it was.", "A label such as Cl1 counts that element's sites, in the structure's order.", "The crystal's structure is within 0.1 Å of space group P312.", "Through its 6 Cl, In shares edges with 3 Sb. Through its 6 Cl, Sb shares edges with 3 In.", "The formation energy is relative to fcc In, rhombohedral Sb and Cl₂ molecules.", "Our list of phases has no other structure of this formula, so none was compared.", "The gap of a halide in r²SCAN+rVV10 is typically 25 to 35% too narrow, by our tests."], "caution": "Some of these results are doubtful; see the notes after them.", "values": {"formation_energy_eV_per_atom": -1.229, "energy_above_hull_meV_per_atom": 51, "cohesive_energy_eV_per_atom": 2.89, "band_gap_eV": 3.01, "gap_is_direct": false, "least_direct_gap_eV": 3.36, "density_g_per_cm3": 3.32, "volume_Å3_per_atom": 28.06, "magnetic_order": "none", "formation_energy_with_spin_orbit_eV_per_atom": -1.223, "band_gap_with_spin_orbit_eV": 3.01, "least_direct_gap_with_spin_orbit_eV": 3.19, "dimensions_of_bonding": 2, "is_polar": false, "nearest_neighbours_Å": {"In–Cl": 2.53, "Sb–Cl": 2.66}, "neighbours": {"In": "6 Cl (3 at 2.53 and 3 at 2.54 Å) [InCl₆ octahedron]", "Sb": "6 Cl (3 at 2.66 and 3 at 2.67 Å) [SbCl₆ octahedron, angles 83 to 93°]", "Cl1": "1 In at 2.53 Å and 1 Sb at 2.67 Å (In–Cl–Sb 94°)", "Cl2": "1 In at 2.54 Å and 1 Sb at 2.66 Å (In–Cl–Sb 94°)"}, "shortest_distances_of_other_pairs_Å": {"In–Sb": 3.8}, "lowest_mixture_of_other_formulas": [{"formula": "InCl3", "space_group": "C2/m", "share_of_atoms": 0.5, "formation_energy_eV_per_atom": -1.461, "structure_is_by_analogy": true}, {"formula": "SbCl3", "space_group": "Pnma", "share_of_atoms": 0.5, "formation_energy_eV_per_atom": -1.099, "structure_is_from": "the Materials Project"}], "energy_above_that_mixture_meV_per_atom": 51, "lower_form_from_a_second_start": {"space_group": "P1", "cell": {"a": 6.287, "b": 6.604, "c": 6.604, "alpha": 60.24, "beta": 80.04, "gamma": 69.7}, "sites": [["In", "1a", 0, 0, 0], ["Sb", "1a", 0.9975, 0.3339, 0.3358], ["Cl", "1a", 0.2481, 0.2221, 0.0218], ["Cl", "1a", 0.2543, 0.5951, 0.3004], ["Cl", "1a", 0.2552, 0.9409, 0.6768], ["Cl", "1a", 0.7514, 0.3925, 0.6934], ["Cl", "1a", 0.7599, 0.0725, 0.32], ["Cl", "1a", 0.7612, 0.7659, 0.9948]]}}, "structure": {"cell": {"a": 6.58, "c": 5.986}, "sites": [["In", "1a", 0, 0, 0], ["Sb", "1b", "1/3", "2/3", 0.0006], ["Cl", "3d", 0.0026, 0.6868, 0.2434], ["Cl", "3d", 0.0088, 0.3187, 0.7545]], "relaxed_in": "r²SCAN+rVV10", "before_relaxation": {"source": "a calculated one from the Open Quantum Materials Database", "space_group": "P1", "cell": {"a": 6.33, "b": 6.652, "c": 6.693, "alpha": 60.73, "beta": 86.47, "gamma": 82.04}, "sites": [["In", "1a", 0, 0, 0], ["Sb", "1a", 0.0003, 0.3327, 0.3389], ["Cl", "1a", 0.2283, 0.2816, 0.0118], ["Cl", "1a", 0.2324, 0.6572, 0.3109], ["Cl", "1a", 0.2341, 0.9746, 0.6886], ["Cl", "1a", 0.7557, 0.3235, 0.685], ["Cl", "1a", 0.7644, 0.0529, 0.3018], ["Cl", "1a", 0.7635, 0.7053, 0.0262]]}}, "notes_on_the_results": {"notes": ["The crystal's relaxation began in space group P1 with 8 atoms in the primitive cell, and ended within 0.03 Å of the higher symmetry of space group P3.", "The strongest bonds, judged by their lengths, form layers, and the shortest contact between those is Cl–Cl at 3.66 Å.", "Started from a learned potential's guess instead, DFT relaxes the crystal into another form, with space group P1 and 27.91 Å³ per atom, which is 4 meV per atom lower.", "Neighbours in that form: In has 6 Cl (1 at 2.51, 2 at 2.52 and 3 at 2.55 Å) [InCl₆ octahedron]. Sb has 6 Cl at 2.63 to 2.71 Å [SbCl₆ octahedron, angles 83 to 96°]. Cl1, Cl2, Cl3, Cl4, Cl5 and Cl6 have 1 In at 2.51 to 2.55 Å and 1 Sb at 2.63 to 2.71 Å (In–Cl–Sb 93 to 95°). The shortest In–Sb distance is 3.81 Å.", "In that form the strongest bonds, judged by their lengths, form layers, and the shortest contact between those is Cl–Cl at 3.62 Å.", "The other values and the later notes are of the crystal, and not of that form.", "No moments survive from a start with parallel spins.", "The band gap is indirect, from A to Γ. The least direct gap lies at A."]}, "run_times": {"relaxation_and_ground_state": ["The learned potential PET-MAD, first guess at the structure, which DFT may not use (8 atoms): 14 s on 4 vCPUs (Intel Xeon).", "r²SCAN+rVV10 single point, 3 runs (8 atoms): from 13 s (36 k-points) to 32 s (48 k-points, spin-polarised) on 4 vCPUs (Intel Xeon), summing to 75 s.", "r²SCAN+rVV10 relaxation, 7 runs (8 atoms): from 4 s (36 k-points, 3 steps) to 25 s (210 k-points, 2 steps) on 16 vCPUs (Intel Xeon), summing to 1.7 min.", "r²SCAN+rVV10 single point with band energies (8 atoms, 48 k-points, bands at 189 k-points): 16 s on 16 vCPUs (Intel Xeon).", "r²SCAN+rVV10 single point with band energies (8 atoms, 48 k-points, bands at 14 k-points): 19 s on 4 vCPUs (Intel Xeon).", "r²SCAN+rVV10+SOC single point with band energies (8 atoms, 36 k-points, bands at 14 k-points): 10 s on 16 vCPUs (Intel Xeon).", "Together these used 41 vCPU-minutes."]}}